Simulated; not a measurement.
{"formula": "PrCl2F", "space_group": "P6_3/mmc", "property": "band gap's change with temperature", "method": {"name": "the non-adiabatic theory of Allen, Heine and Cardona, with r²SCAN's electrons and harmonic phonons from displaced atoms in a supercell", "program": "VASP 6.6.1, with our DFT code for the Born charges and the electronic permittivity; UPET 0.3.1 for the learned potentials; phonopy 4.13.0 to test the phonons; and our own scripts for the force constants, the longest polar waves and Fröhlich's estimate", "known_error": "In our tests on tetrahedral group IV, III–V and II–VI semiconductors, 12 slopes near 300 K were typically 12% off measurement, mostly too gentle, and 15 zero-point shifts 40% off (most against the values in Miglio et al., arXiv:2011.12765), mostly too large in size, but other crystals may err far more: in LiH the method missed nearly all of the gap's measured fall from 0 to 300 K."}, "notes": ["Each shift, and each change of the cell, is from the static crystal, whose atoms are at rest. A band edge's shift is positive upward in energy. The edges' wave vectors are the ground state's, and a real or warm crystal may order its valleys otherwise. Excitons, spin–orbit coupling and the phonons' anharmonicity are left out.", "Any expansion would have been doubtful here, as the learned potential that gives it has no dispersion, which layers, chains and molecules need.", "The phonons were calculated in one supercell, of 72 atoms and with one wave vector for its electrons, and interpolated to a mesh of 20×20×8, with a correction for longer polar waves.", "A broadening of the levels by 20 meV leaves the polar phonons' part of the slope unsure by about 20%, and usually too steep.", "Those runs hold the 4f electrons of Pr in the core.", "The vibrations are calculated without rVV10, in the cell that was relaxed with it.", "In our tests on layered HfS₂ and MoSe₂, the gap's fall from 0 to 300 K at a fixed lattice was a fifth and a half of the measured one (PMC9502516 and PMC8978178), and the expansion made both misses larger.", "Fröhlich's binding, αħω, is what the field of the polar phonons alone would give a carrier at its band edge, and is only for comparison. Its mass is the square of the mean of √m over directions and over the edge's bands, a polar phonon's energy from the edge.", "The remaining notes are on the crystal's structure and ground state.", "Pr is calculated as trivalent, with its 4f electrons held in the core, so their moment and levels are left out. Its PAW file is pslibrary's, regenerated with an added f projector that was set by agreement with VASP.", "Pr's filled 4f level can really lie above the anions' bands, and narrow the gap greatly.", "The gap in r²SCAN+rVV10 is usually too narrow, unless a real 4f level lies inside it."], "caution": "Some of these results are doubtful; see the notes after them.", "structure": {"cell": {"a": 4.106, "c": 12.774}, "sites": [["Pr", "2b", 0, 0, 0.25], ["Cl", "4f", "1/3", "2/3", 0.611], ["F", "2c", "1/3", "2/3", 0.25]], "relaxed_in": "r²SCAN+rVV10", "starting_structure": "a calculated one, made by putting other elements into a structure from the Materials Project or the Crystallography Open Database and relaxing it with the learned potential PET-OMat"}, "values": {"slope_at_300_K_meV_per_K": null, "zero_point_shift_meV": null, "shift_at_300_K_meV": null, "change_from_0_to_300_K_meV": null, "band_gap_at_300_K_in_r²SCAN+rVV10_eV": null, "by_vibrations_at_a_fixed_lattice": {"slope_at_300_K_meV_per_K": -0.79, "zero_point_shift_meV": -287, "shift_at_300_K_meV": -429}, "valence_edge_at_a_fixed_lattice": {"at": "Γ", "slope_at_300_K_meV_per_K": 0.51, "zero_point_shift_meV": 159, "shift_at_300_K_meV": 256}, "conduction_edge_at_a_fixed_lattice": {"at": "Γ", "slope_at_300_K_meV_per_K": -0.28, "zero_point_shift_meV": -128, "shift_at_300_K_meV": -173}, "frohlich_coupling": {"hole": 4.4, "electron": 4.2}, "frohlich_binding_meV": {"hole": 157, "electron": 149}, "frohlich_mass_m_e": {"hole": 1.5, "electron": 1.5}, "mean_electronic_permittivity": 3.1, "mean_static_permittivity": 7.2, "mean_polar_phonon_meV": 35, "mean_phonon_meV": 24, "rms_displacement_along_one_axis_pm": {"F": {"0 K": 6.3, "300 K": 13.1}, "Cl": {"0 K": 5.9, "300 K": 13.0}, "Pr": {"0 K": 3.7, "300 K": 10.5}}}, "ground_state": {"method": "r²SCAN+rVV10", "program": "our DFT code", "energy_above_hull_meV_per_atom": 38, "band_gap_eV": 4.8, "magnetic_order_without_4f_moments": "none"}, "notes_on_the_results": {"notes": ["The thermal expansion is left out, since in the learned potential PET-OMat, which relaxes the structure in place of DFT, some modes change so steeply with strain that the approximation fails by 300 K, as it does near a soft mode or in a very anharmonic crystal.", "Taken at face value it gives a mean linear coefficient of −21.4 × 10⁻⁶/K.", "Without the expansion there are no totals, and the values at a fixed lattice aren't those of a real crystal.", "Halving that mesh moves the shifts at 0 and 300 K by 18 and 0 meV, and the slope by 0.09 meV/K.", "In VASP's runs for the vibrations, the gap between the wave vectors of the ground state's edges is 4.85 eV before any shift.", "The modes that slide and bend the layers are therefore rough, and so is the slope, which they feed."]}, "run_times": {"this_property": ["Our DFT code, r²SCAN single point (8 atoms, 72 k-points): 12 s on 4 vCPUs (Intel Xeon).", "Our DFT code, r²SCAN DFPT permittivity and Born charges with their ground state (8 atoms, 72 k-points): 94 s on 4 vCPUs (Intel Xeon).", "The learned potential PET-OMat, relaxation, and quasi-harmonic phonons in supercells (8-atom unit cell): 92 s on 4 vCPUs (AMD EPYC)."]}}